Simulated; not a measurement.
{"formula": "La2OSe2", "space_group": "Ibam", "property": "spin–orbit splittings at the band edges", "method": {"name": "r²SCAN with spin–orbit coupling", "program": "dft", "known_error": "In our tests on 11 semiconductors with no atom heavier than tellurium, r²SCAN's split-off energies were typically 5% under the measured ones (in Carrier and Wei, arXiv:cond-mat/0403409), while its gaps are usually too narrow, and its spin splittings have had only one test against measurement (Sakano et al., arXiv:1205.3005)."}, "notes": ["The bands, and so the gap, were made self-consistent with spin–orbit coupling, with no atom moved.", "The crystal has an inversion, which with time reversal keeps every level twofold, so no band's spins are split.", "Coordinates of k are in the reciprocal axes of the conventional cell.", "The remaining notes are on the crystal's structure and ground state.", "The gap in r²SCAN is typically 20 to 30% too narrow, by our tests."], "caution": "Some of these results are doubtful; see the notes after them.", "values": {"r²SCAN_gap_without_the_coupling_eV": 1.16, "r²SCAN_gap_with_the_coupling_eV": 1.04, "valence_top_at": "Γ", "conduction_bottom_at": "zone-boundary point k = (0, 1, 0)", "valence_spin_splitting_meV": 0, "valence_spin_splitting_coefficient_α_eV_Å": 0, "conduction_spin_splitting_meV": 0, "conduction_spin_splitting_coefficient_α_eV_Å": 0}, "structure": {"cell": {"a": 6.611, "b": 12.179, "c": 6.087}, "sites": [["La", "8j", 0.2017, 0.1052, 0], ["O", "4a", 0, 0, 0.25], ["Se", "8j", 0.1684, 0.3542, 0]], "relaxed_in": "r²SCAN", "starting_structure": "a calculated one from the Alexandria database"}, "ground_state": {"method": "r²SCAN", "program": "dft", "energy_above_hull_meV_per_atom": 6, "magnetic_order": "none"}, "notes_on_the_results": {"notes": ["Without the coupling, the valence edge at Γ has three levels within 476 meV. With it, the second pair of levels there lies 185 meV lower than the first, and the third 690 meV lower. The closest fit to one threefold level has a split-off energy of 415 meV. That doesn't count as a value, since levels so far apart may be unrelated, and fit by chance.", "Without the coupling, the conduction edge isn't a threefold level that lies clear of the other bands, so it gets no split-off energy.", "The remaining notes are on the crystal's structure and ground state.", "The crystal lies 6 meV per atom above another structure of this formula, one from the Materials Project in space group P2_1/c."]}, "run_times": {"this_property": ["r²SCAN+SOC single point with band energies (10 atoms, 48 k-points, with a search for the band edges over many further k-points): 17 s on 16 vCPUs (AMD EPYC)."]}}